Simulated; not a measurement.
{"formula": "Ni3Zn5", "space_group": "I4/mmm", "property": "orbital make-up of the electronic states", "method": {"name": "r²SCAN, with Löwdin's projections of the states", "program": "our DFT code", "known_error": "In our tests on 61 crystals, our DFT code and VASP agreed within 0.05 eV on a centre and 1 point on a share nine times in ten, but another choice of orbitals often changes a share by 10 to 60% of itself, and typically moves a centre by 0.1 eV, or by 0.3 for an early metal's d and 0.7 for a metal's p."}, "notes": ["Our DFT code projects the states on free atoms' orbitals, made orthogonal by Löwdin's method, and our own script averages over energy, so counts and shares are approximate.", "A shell's centre is the mean energy of the middle 80% of its filled states, over all its element's atoms, and its marks are the means around their 10% and 90% points. Its count includes its share of the bonds, so a formally empty shell has one too.", "In our tests against measurement (in arXiv:1505.05245 and arXiv:2007.11150), r²SCAN put the d states of Zn and Cd 1.6 to 3.2 eV too high.", "Energies are from the Fermi level, and states are counted down to −12 eV, or −17 for Zn 3d. A shell may have gaps between its marks, so its centre is a mean and needn't be a level. Weight in a distant band can pull a mark far out, and the centre too.", "Densities of states are of both spins, and are converged to about 5%, except beside narrow peaks and in dips. Those at the Fermi level are averaged over about 0.1 eV, so beside a steep edge they take in its tail."], "caution": "Some of these results are doubtful; see the notes after them.", "values": {"filled_shells": {"Ni 3d": {"electrons_per_atom": 9.1, "centre_eV": -1.87, "lower_mark_eV": -3.3, "upper_mark_eV": -1.0}, "Zn 3d": {"electrons_per_atom": 10.0, "centre_eV": -7.74, "lower_mark_eV": -8.4, "upper_mark_eV": -7.1}}, "states_at_the_fermi_level_per_eV_per_atom": 0.35, "mean_states_per_eV_per_atom_in_ranges_from_the_fermi_level": {"−1.5 to 0 eV": 0.98, "−0.3 to 0 eV": 0.28, "0 to 0.3 eV": 0.39, "0 to 1.5 eV": 0.31}, "shares_at_the_fermi_level_percent": {"Ni 3d": 53, "Zn 3d": 1, "the rest": 45}, "states_at_the_fermi_level_per_eV_per_atom_of_its_element": {"Ni 3d": 0.5, "Zn 3d": 0.008}}, "structure": {"cell": {"a": 3.707, "c": 14.089}, "sites": [["Ni", "2a", 0, 0, 0], ["Ni", "4e", 0, 0, 0.2481], ["Zn", "2b", 0, 0, 0.5], ["Zn", "8g", 0, 0.5, 0.1314]], "relaxed_in": "r²SCAN", "starting_structure": "a calculated one from the Alexandria database"}, "ground_state": {"method": "r²SCAN", "program": "our DFT code", "energy_above_hull_meV_per_atom": 23, "magnetic_order": "none"}, "notes_on_the_results": {"notes": ["Within 1.5 eV of the Fermi level the density of states, per eV and atom and averaged over about 0.1 eV, is highest (2.19) at −1.30 eV. It stays above half of that from −2.63 to −0.98 eV, which reaches beyond those 1.5 eV. Within 1.5 eV of the Fermi level it is lowest (0.22) at the upper end of that range.", "The rest of the states lies in shells that aren't named, such as most elements' outer s, or in no orbital, as between the atoms. At the Fermi level it is so large that the named shells are a poor description. Most metals' empty p shells aren't projected on, so their neighbours' counts and shares take in part of that weight."]}, "run_times": {"this_property": ["Our DFT code, r²SCAN single point with density of states (8 atoms, 10×10×10 k-mesh, 18×18×18 k-mesh for the density of states): 20 s on 16 vCPUs (AMD EPYC)."]}}